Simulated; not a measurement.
{"fragment": "IrF6", "formula": "IrF6", "covered_by": "CO*, 8 in the cell, or 7.3 a nm²", "face": "Ir(211)", "about": "Part of a network of reactions for the thermal atomic layer deposition of Ir on itself. The slab was cut from the crystal at rev-vdW-DF2's lattice (a = 3.859 Å), and is 8.5 Å thick, with its lowest 50% of atoms held. It has (111) terraces three atoms wide, between (100) steps. In rev-vdW-DF2's tests of this slab with Cl, CO and an adatom, a finer k-mesh than the energies' moved an energy of adsorption by up to 0.008 eV (0.4%), a wider cell (where the site was the same) by 0.009 eV (0.5%), and more held layers by 0.02 eV (1.2%), where the percentages are of those energies' mean size.", "method": "Plane-wave PAW DFT in our DFT code. rev-vdW-DF2 made the structures and vibrations, from starts that learned potentials proposed, and r²SCAN+rVV10, optB88-vdW and RPBE are single points on those structures. optB88-vdW is close kin to rev-vdW-DF2, so their agreement shows little. RPBE has no dispersion, so it binds large fragments too weakly, to the slab and to each other. A star marks what is adsorbed. Energies are electronic, with no zero-point energy unless they say so. PET-MAD ran with D3 dispersion. The slab is Ir72, with its lowest 36 atoms held, in a cell of 1.09 nm² by 25 Å, with a dipole correction. Its k-mesh is 2×2 shifted for structures and 3×3 shifted for energies, which are extrapolated from a Gaussian smearing of 0.2 eV. Each energy had a search for lower electronic states. rev-vdW-DF2's also tested for a magnet, and the other methods have spin only where it found one. In a bond or a structure the slab's atoms are marked (s) and the layer's (l), and z is from the slab's highest atom under the layer alone. Atoms count as bonded within 1.22 times the sum of their covalent radii plus 0.1 Å, and hollows of different stacking aren't told apart. Wavenumbers are with the slab held still, so by the reduced mass the stretch of a bond to one of its atoms is too low, by up to about half where that atom is much the lighter. The layer is held still too, so the stretch of a heavy atom's bond to one of its light atoms can be several times too low. The layer's copies are spectators, and whatever the equation names is added to them. Every structure has that same count, which stay whole on the slab but are arranged anew, and its energy is taken against the layer alone, as its own search arranged it, which needn't be the lowest way. What is added can squeeze the spectators into the rest of a small cell, which can cost more than on a wide face at this coverage. Only a metal atom that is added, bare or in a complex, may bond to spectators, and not if one of its ligands is their like. Any other bond to one counts as another species, and so as another step. Whether such a layer would form, or last at a process's temperature, isn't tested here.", "the_layer_alone_in_rev-vdW-DF2": {"copies_by_their_bonds": {"C to 1 Ir": 8}}, "known_errors": ["Against 9 binding energies of H, O and small molecules on Ru, Rh and Ir, derived from measurements, the mean absolute error was 0.33 eV (29% of the mean size) in rev-vdW-DF2, 0.49 (43%) in r²SCAN+rVV10, 0.33 (29%) in optB88-vdW and 0.29 (25%) in RPBE. In rev-vdW-DF2, all of them were too strong. RPBE's error is mostly that of NH₃ and two alkanes, which it binds too weakly or not at all. In rev-vdW-DF2, 7 differences between them of over 0.2 eV (0.61 on average) were 25% off, and 100% had the right sign. So rev-vdW-DF2 missed our pass mark (0.2 eV and 25%, with differences under 50% off and 85% right in sign). Trends between faces are barely tested. No measured case had a halogen, a precursor or a large ligand, or was on Mo or a compound.", "In all 26 whole reactions that were checked against tabulated enthalpies (of metal halides, carbonyls and RuO₄), all four methods put the way from the gaseous precursor to the film too far uphill, by a mean 1.6 to 1.9 eV a molecule (47% to 57% of the mean size). Their spread doesn't show this error, and how it's shared among the steps is unknown.", "That check is of clean faces. Among spectators only two values were checked, water's binding among O on Ru and CO's barrier to burning among O on Rh (with 0.44 of a layer, against the measured 0.5), and the mean absolute error was 0.18 eV (20% of the mean size) in rev-vdW-DF2, 0.33 (37%) in r²SCAN+rVV10, 0.18 (21%) in optB88-vdW and 0.27 (30%) in RPBE. These are too few for a pass.", "A lower arrangement may exist. A fragment that is no step's reactant has seldom had such a start.", "Of 161 random states and tops on covered faces, a search twice as long from another seed found one lower by over 0.1 eV for 29 (18%), by 1.12 eV at most, and only a higher one for 25. It found one for 1 of the 2 that had none.", "In 14 random cases with no spin in the narrower cells, VASP's r²SCAN+rVV10 gave the saddles' heights over their two ends within 0.008 eV of this program's on average (1.0% of their mean size), and 0.04 eV at worst."], "search": "The learned potential PET-MAD relaxed 56 starts, and then 96 changes to the lowest. The starts brought the free molecule down onto the layer or into a hole in it, or took its poses from the clean face, so a lower form may lie behind a barrier. Another learned potential relaxed the lowest again. DFT relaxed 5 of the proposed structures.", "reaction": "IrF6(g) → IrF6*", "its_energy_eV": {"covered": {"rev-vdW-DF2": -2.54, "r²SCAN+rVV10": -3.17, "optB88-vdW": -2.87, "RPBE": -0.75, "range": "2.42 eV, 104% of their mean size (0.63 eV without RPBE)", "signs": "agree"}, "clean": {"rev-vdW-DF2": -2.92, "r²SCAN+rVV10": -3.47, "optB88-vdW": -3.07, "RPBE": -1.76}}, "rise_from_the_clean_face_eV": {"rev-vdW-DF2": 0.38, "r²SCAN+rVV10": 0.3, "optB88-vdW": 0.2, "RPBE": 1.01, "range": "0.81 eV, 171% of their mean size (0.18 eV without RPBE)", "signs": "agree"}, "entrance": "PET-MAD pressed the molecule through the layer onto the slab and lifted it off in several ways, and DFT relaxed only the highest point of the lowest one or two, with the height of its centre held and springs that keep its bonds from stretching far, which can raise it. A point whose layer then moved by over 0.8 Å is passed over, so the easiest way in may be lower. It lay 5.1 Å from the slab, and at -0.52 eV against the free molecule in rev-vdW-DF2. So no clear barrier over the gas was seen, but the potential may hide one further in.", "in_rev-vdW-DF2": {"bonded": "F to 1 Ir (×3)", "bonded_on_the_clean_face": "Ir to 1 Ir; F to 1 Ir (×3)", "bonds_to_the_slab_Å": {"F2–Ir(s)": [2.17], "F4–Ir(s)": [2.12], "F5–Ir(s)": [2.17]}, "own_bonds_Å": {"Ir1–F2": 2.0, "Ir1–F3": 1.9, "Ir1–F4": 2.02, "Ir1–F5": 2.0, "Ir1–F6": 1.88, "Ir1–F7": 1.88}, "bader_charge_e": -1.19, "bader_charges_e": {"Ir1": 2.11, "F2": -0.6, "F3": -0.52, "F4": -0.59, "F5": -0.6, "F6": -0.49, "F7": -0.49}, "work_function_eV": {"the_layer_alone": 6.34, "with_it": 7.23}, "moment_of_the_cell_μB": 1.21, "wavenumbers_cm-1": "49 50 77 87 119 127 182 185 204 214 222 236 304 314 328 419 444 451 594 608 632", "to_the_nearest_spectators_Å": ["F4–C(l) 2.71", "F4–C(l) 2.71", "F5–C(l) 2.72"], "structure_Å": "Ir1 0.00 0.00 2.58; F2 0.80 -1.24 1.23; F3 -1.15 -1.41 3.10; F4 1.21 1.50 1.96; F5 -1.37 0.50 1.21; F6 1.32 -0.53 3.81; F7 -0.80 1.20 3.79; Ir(s) 1.23 -0.64 -0.81; Ir(s) 1.57 1.93 -0.08; Ir(s) -0.88 1.10 -0.82; C(l) 0.02 3.93 1.77; C(l) 3.78 0.67 1.80; C(l) -3.33 2.38 1.14"}, "notes": ["IrF6* is bound differently on the clean face (Ir to 1 Ir; F to 1 Ir (×3)), so the two faces' values are of unlike states."], "doubts": ["Some of these results are doubtful; see the notes after them."], "notes_on_the_results": {"doubts": ["In rev-vdW-DF2 1 of 5 starts of IrF6* on the clean face didn't stay as they were. The lowest of those became IrF5* + F*, 0.66 eV below the given state, which may be short-lived."]}, "run_times": ["a search for a fragment's layers with the learned potential PET-MAD (116 atoms): 2,679 s on 16 vCPUs (AMD EPYC).", "anneals by molecular dynamics, and relaxations with a learned potential, and not DFT (88 atoms): 122 s on one shared H100.", "relaxations with a learned potential, and not DFT, 2 runs (88 to 95 atoms): 1 to 2 s each on one shared H100.", "rev-vdW-DF2 relaxation of a slab in our DFT code, 10 runs (88 to 95 atoms): 246 to 558 s each on 16 vCPUs (AMD EPYC, Intel Xeon).", "rev-vdW-DF2 single point on a slab in our DFT code, with a search for lower electronic states, 6 runs (88 to 95 atoms): 34 to 594 s each on 16 vCPUs (AMD EPYC, Intel Xeon).", "a search for a fragment's poses with the learned potential PET-MAD (79 atoms): 738 s on 16 vCPUs (AMD EPYC).", "a search for a fragment's poses among spectators with the learned potential PET-MAD (95 atoms): 805 s on 16 vCPUs (Intel Xeon).", "r²SCAN+rVV10 single point on a slab in our DFT code, with a search for lower electronic states, 4 runs (88 to 95 atoms): 223 to 2,479 s each on 16 vCPUs (AMD EPYC, Intel Xeon).", "optB88-vdW single point on a slab in our DFT code, with a search for lower electronic states, 4 runs (88 to 95 atoms): 84 to 415 s each on 16 vCPUs (AMD EPYC, Intel Xeon).", "RPBE single point on a slab in our DFT code, with a search for lower electronic states, 4 runs (88 to 95 atoms): 64 to 410 s each on 16 vCPUs (AMD EPYC, Intel Xeon).", "rev-vdW-DF2 force constants of an adsorbate by finite differences in our DFT code, 2 runs (95 atoms): 1,112 to 2,238 s each on 16 vCPUs (AMD EPYC, Intel Xeon).", "rev-vdW-DF2 relaxation with a molecule's height held in our DFT code, with the learned potential PET-MAD choosing the steps, 2 runs (95 atoms): 286 to 508 s each on 16 vCPUs (AMD EPYC, Intel Xeon)."]}